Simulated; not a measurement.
{"formula": "ScHf3Ni12", "space_group": "P4/mmm", "property": "optical response and colour of a metal", "method": {"name": "r²SCAN", "program": "dft", "known_error": "In our tests on 21 metals, its reflectance near 633 nm missed the measured one by 4 percentage points in the median, but by 19 to 28 in copper, TiN and AuAl₂, and in an earlier test by 38 in VN."}, "notes": ["The spectrum is that of independent particles, without local fields or spin–orbit coupling. The free electrons' damping isn't calculated, but taken as 0.1 eV. The transitions between bands are smeared by 0.1 eV, and their lifetimes, which would smooth peaks and dips, are left out.", "A reflectance is a flat surface's at normal incidence, and the colour is that of its mirror reflection in daylight. They and ε are means over polarisations. The film is free-standing and has that mean ε, and the sunlight is AM1.5G. The sphere is far smaller than the wavelength, and a value for a range is a mean over photon energy. The dip is the lowest clear local minimum from 390 to 750 nm, and its place is only rough.", "The lowest plasmon is taken as the first energy at which ε₁ rises through zero with an ε₂ under 2, or under 5 if that zero is sharp. The strongest peak of energy loss can lie far higher. Over 8 eV ε₁ often grazes zero, so the plasmon can be many eV wide, and another zero could have counted. Its energy hasn't been tested against measurement."], "values": {"unscreened_plasma_energy_of_free_electrons_eV": 3.07, "least_unscreened_plasma_energy_over_polarisations_eV": 2.98, "polarisation_of_plasmon_and_onset": "none, as they are those of the mean ε", "lowest_plasmon_eV": 15.25, "interband_onset_eV": null, "reflectance_percent": {"450 nm": 58, "550 nm": 64, "633 nm": 63, "650 nm": 63}, "permittivity_at_633_nm": {"ε1": 10, "ε2": 44}, "dip_in_reflectance": {"wavelength_nm": 460, "reflectance_percent": 58}, "interband_ε2": {"0.5 eV": 2.6, "0.75 eV": 6.1, "1 eV": 14, "1.25 eV": 19, "1.5 eV": 33, "2 eV": 43, "3 eV": 26, "5 eV": 8.2}, "colour_CIELAB": {"L*": 83, "a*": -1, "b*": 4, "C*": 4}, "sunlight_absorbed_by_an_opaque_piece_percent": 42, "daylight_through_a_10_nm_film_percent": 10, "width_of_hyperbolic_range_eV": 0.0, "absorption_of_a_small_sphere_in_water_um2_per_um3": {"400 to 700 nm": 8.4, "700 to 1350 nm": 1.6}, "mean_interband_ε2_from_800_to_2500_nm": 15}, "structure": {"cell": {"a": 3.684, "c": 14.763}, "sites": [["Sc", "1a", 0, 0, 0], ["Hf", "1b", 0, 0, 0.5], ["Hf", "2g", 0, 0, 0.2477], ["Ni", "1c", 0.5, 0.5, 0], ["Ni", "1d", 0.5, 0.5, 0.5], ["Ni", "2h", 0.5, 0.5, 0.251], ["Ni", "4i", 0, 0.5, 0.1251], ["Ni", "4i", 0, 0.5, 0.375]], "relaxed_in": "r²SCAN", "starting_structure": "a calculated one from the Alexandria database"}, "ground_state": {"method": "r²SCAN", "program": "dft", "energy_above_hull_meV_per_atom": 16, "magnetic_order": "none"}, "notes_on_the_results": {"notes": ["The free electrons' plasma energy is 3.07 eV (3.1 across c and 3.0 along c). The mean ε₁ first rises through zero at 0.51 eV, but with an ε₂ of 9.2 that is too damped to count as a plasmon. The lowest zero that is sharp, or has little loss, is the plasmon at 15.25 eV.", "Up to 8 eV, the mean ε₂ of the transitions between bands has local peaks of 50 at 1.8 eV and 4.3 at 7.4 eV. It is already over 1 at 0.3 eV, the lowest energy that is looked at, so no onset is given. A clear window, in which it stays under 1 just above the plasmon, is looked for only where the plasmon lies under 5 eV.", "At 633 nm, depending on the polarisation, it reflects 63% across c and 61% along c, a contrast of 2 points.", "Between 0.5 and 5 eV, a small sphere of it in water absorbs with its most prominent peak at 0.51 eV, where its cross-section for each volume is 5.4 μm² per μm³ and ε is −1.5 + 8.8i for the polarisation that absorbs most. By 5 eV that cross-section has risen further, to 62. The sphere's plasmon needs ε₁ near −3.5 and a small ε₂.", "From 2.18 eV to 2.23 eV, ε₁ is negative for one polarisation and positive for another. But to count as hyperbolic it has to be larger in size than ε₂ in both, and no such range is 0.05 eV wide. Within that stretch it comes nearest at 2.21 eV, where ε is 1.4 + 40i across c and −0.88 + 38i along c."]}, "run_times": {"this_property": ["r²SCAN single point with independent-particle optics (16 atoms, 288 k-points, 297 bands, k·p interpolation between the k-points): 7.8 min on 4 vCPUs (AMD EPYC)."]}}